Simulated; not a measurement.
{"formula": "SbP3Se9", "space_group": "Cc", "property": "band gap", "method": {"name": "HSE06, without phonons or spin–orbit coupling, but for the values that name the coupling", "program": "dft", "known_error": "In our tests on 150 semiconductors to which it gave 1 to 4 eV, HSE06 missed the measured gap by 0.3 eV on average, and was up to about 1 eV too narrow in ionic ones."}, "notes": ["HSE06's band edges were sought on its k-mesh, at points where the ground state's bands lie at or near their edges, and where its own levels pointed to a narrower gap. So a place that symmetry doesn't fix is usually taken from those bands, and is only rough.", "The change that spin–orbit coupling makes to the gap is from HSE06 made self-consistent with it.", "In our tests on 16 gaps under 4 eV, HSE06 with the coupling was 0.2 eV narrower than measured on average, and it can be 1 eV narrower in an ionic crystal.", "Coordinates of k are in the reciprocal axes of the conventional cell."], "caution": "The crystal's structure or ground state is in some doubt; see the notes after the results.", "structure": {"cell": {"a": 18.983, "b": 8.988, "c": 11.901, "beta": 129.93}, "sites": [["Sb", "4a", 0, 0.1498, 0], ["P", "4a", 0.0833, 0.3994, 0.8006], ["P", "4a", 0.1617, 0.1481, 0.6993], ["P", "4a", 0.2743, 0.4131, 0.6509], ["Se", "4a", 0.021, 0.4669, 0.5846], ["Se", "4a", 0.1427, 0.3789, 0.4193], ["Se", "4a", 0.1785, 0.0992, 0.2347], ["Se", "4a", 0.1992, 0.229, 0.9154], ["Se", "4a", 0.293, 0.1742, 0.7303], ["Se", "4a", 0.2776, 0.4057, 0.268], ["Se", "4a", 0.3875, 0.4281, 0.6378], ["Se", "4a", 0.4665, 0.1794, 0.2868], ["Se", "4a", 0.5021, 0.3921, 0.8946]], "relaxed_in": "r²SCAN+rVV10", "starting_structure": "a calculated one from the Alexandria database"}, "values": {"band_gap_eV": 1.83, "gap_type": "indirect", "valence_top_at": "near k = (0.72, 0.38, −0.23)", "conduction_bottom_at": "near k = (1.05, 0, −0.33)", "least_direct_gap_eV": 1.9, "least_direct_gap_at": "near k = (0.86, 0, −0.3)", "band_gap_with_spin_orbit_eV": 1.75, "least_direct_gap_with_spin_orbit_eV": 1.84}, "ground_state": {"method": "r²SCAN+rVV10", "program": "dft", "energy_above_hull_meV_per_atom": 104, "band_gap_eV": 1.35, "band_gap_with_spin_orbit_eV": 1.29, "magnetic_order": "none"}, "notes_on_the_results": {"notes": ["At their nearest, the two edges' k-points lie 0.29 Å⁻¹ apart.", "The remaining notes are on the crystal's structure and ground state.", "The crystal's relaxation moved far from the starting structure."]}, "run_times": {"this_property": ["HSE06 single point with band energies (26 atoms, 16 k-points, bands at 7 k-points): 1.7 min on 32 vCPUs (Intel Xeon).", "HSE06 single point with band energies (26 atoms, 9 k-points, bands at 3 k-points): 70 s on 16 vCPUs (Intel Xeon).", "HSE06+SOC single point with band energies (26 atoms, 9 k-points, bands at 3 k-points): 10 min on 32 vCPUs (Intel Xeon).", "Together these used 6.7 vCPU-hours."]}}